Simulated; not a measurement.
{"formula": "ScAg2Zn9", "space_group": "R-3m", "property": "electric field gradients and quadrupole couplings", "method": {"name": "r²SCAN", "program": "dft", "known_error": "In our tests on 74 crystals, 83 quadrupole couplings of various elements lay typically 10% from the measured ones, and within 25% four times in five, though small ones can be far off."}, "notes": ["The gradients are for atoms at rest. Vzz is the tensor's principal value of largest size. A coupling is the size of eQVzz/h, for the isotope's tabulated quadrupole moment Q (Stone, IAEA, INDC(NDS)-0833, 2021). A site's number counts its element's sites in the structure's order."], "caution": "Some of these results are doubtful; see the notes after them.", "values": {"sites": {"Sc": {"Vzz_1e21_V_per_m2": 1.72, "asymmetry": 0.0, "Vzz_axis": "along c", "isotope": "45Sc", "quadrupole_coupling_size_MHz": 9.13, "highest_NQR_line_MHz": 1.96}, "Ag": {"Vzz_1e21_V_per_m2": 0.91, "asymmetry": 0.0}, "Zn1": {"Vzz_1e21_V_per_m2": -5.74, "asymmetry": 0.0, "isotope": "67Zn", "quadrupole_coupling_size_MHz": 16.9, "highest_NQR_line_MHz": 5.08}, "Zn2": {"Vzz_1e21_V_per_m2": -1.79, "asymmetry": 0.0, "isotope": "67Zn", "quadrupole_coupling_size_MHz": 5.29, "highest_NQR_line_MHz": 1.59}, "Zn3": {"Vzz_1e21_V_per_m2": -2.1, "asymmetry": 0.71, "isotope": "67Zn", "quadrupole_coupling_size_MHz": 6.2, "highest_NQR_line_MHz": 1.72}}}, "structure": {"cell": {"a": 5.08, "c": 24.614}, "sites": [["Sc", "3a", 0, 0, 0], ["Ag", "6c", 0, 0, 0.138], ["Zn", "3b", 0, 0, 0.5], ["Zn", "6c", 0, 0, 0.3333], ["Zn", "18h", 0.1645, 0.8355, 0.2481]], "relaxed_in": "r²SCAN", "starting_structure": "a calculated one from the Alexandria database"}, "ground_state": {"method": "r²SCAN", "program": "dft", "energy_above_hull_meV_per_atom": 25, "magnetic_order": "none"}, "notes_on_the_results": {"notes": ["At Ag, Zn1, Zn2 and Zn3, a coarser mesh of k-points may change the gradient by up to a quarter, or by 0.04 × 10²¹ V/m² where it is small."]}, "run_times": {"this_property": ["r²SCAN single point with electric field gradients (12 atoms, 1,323 k-points): 15 s on 16 vCPUs (AMD EPYC).", "r²SCAN single point with electric field gradients (12 atoms, 500 k-points): 25 s on 4 vCPUs (AMD EPYC).", "Together these used 5.7 vCPU-minutes."]}}